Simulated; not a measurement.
{"formula": "Nb3Mo13", "space_group": "Pm-3m", "property": "electric field gradients and quadrupole couplings", "method": {"name": "r²SCAN", "program": "dft", "known_error": "In our tests on 74 crystals, 83 quadrupole couplings of various elements lay typically 10% from the measured ones, and within 25% four times in five, though small ones can be far off."}, "caution": "Some of these results are doubtful; see the notes after them.", "structure": {"cell": {"a": 6.349}, "sites": [["Nb", "3c", 0, 0.5, 0.5], ["Mo", "1a", 0, 0, 0], ["Mo", "1b", 0.5, 0.5, 0.5], ["Mo", "3d", 0.5, 0, 0], ["Mo", "8g", 0.2487, 0.2487, 0.2487]], "relaxed_in": "r²SCAN", "starting_structure": "a calculated one from the Open Quantum Materials Database"}, "values": {"sites": null}, "ground_state": {"method": "r²SCAN", "program": "dft", "energy_above_hull_meV_per_atom": 0, "magnetic_order": "none"}, "notes_on_the_results": {"notes": ["The gradients are for atoms at rest. Vzz is the tensor's principal value of largest size, in 10²¹ V/m², and η its asymmetry. C_Q is the size of eQVzz/h, for ⁹³Nb, which has spin 9/2 and Q = −320 mb (Stone, IAEA, INDC(NDS)-0833, 2021). A site's number counts its element's sites in the structure's order. None is given as a value, since a gradient at Nb didn't settle.", "The gradient at Nb didn't settle, since its Vzz of about −0.24 changes by 0.32 on a coarser mesh of k-points.", "Vzz at other sites: Mo1 0 by symmetry, Mo2 0 by symmetry, Mo3 +1.96, Mo4 −0.79.", "At another element's site that isn't called unsure, a coarser mesh of k-points may change the gradient by up to a quarter, or by 0.04 × 10²¹ V/m² where it is small."]}, "run_times": {"this_property": ["r²SCAN single point with electric field gradients, 2 runs (16 atoms): 23 s (500 k-points) and 31 s (686 k-points) on 4 vCPUs (Intel Xeon)."]}}